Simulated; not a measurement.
{"formula": "RhSi", "space_group": "P2_13", "property": "relaxed structure and formation energy", "method": {"name": "r²SCAN", "program": "dft", "known_error": "On alloys and other crystals with few anions or none in our tests, it missed measured formation enthalpies by 0.05 eV per atom and volumes by 1.5% on average. Its competing phases and elements may have used one too. Put on one zero, their energies agreed within 0.13 meV per atom in nine of ten, but about one magnetic run in fifty ended in another state."}, "notes": ["A learned potential took the relaxation's first steps, and DFT finished it. No distortion of lower symmetry was looked for, except any that an order of spins or orbitals brings, so the crystal may be unstable against one.", "The hull is built from a list of measured and predicted phases of these elements, in the same method. Most of those were relaxed by a learned potential and then loosely by DFT, which in a few left the potential's cell as it was.", "In our tests the cohesive energies of 22 transition metals missed by 0.4 eV per atom on average, and a compound carries its elements' errors in proportion.", "The states at the Fermi level are averaged over about 0.1 eV.", "The formation energy is relative to fcc Rh and diamond Si.", "A real form can lie above another if it is made at high pressure or temperature. DFT can also misrank two forms, as r²SCAN puts rutile above anatase, and hcp Co above bcc."], "values": {"formation_energy_eV_per_atom": -0.808, "energy_above_hull_meV_per_atom": 39, "cohesive_energy_eV_per_atom": 5.86, "band_gap_eV": 0.0, "states_at_fermi_level_per_eV_per_atom": 0.12, "unenhanced_sommerfeld_coefficient_mJ_per_K2_per_mol_of_atoms": 0.28, "density_g_per_cm3": 8.48, "volume_Å3_per_atom": 12.83, "magnetic_order": "none", "dimensions_of_bonding": 3, "is_polar": false, "nearest_neighbours_Å": {"Rh–Si": 2.48}, "neighbours": {"Rh": "7 Si (3 at 2.48, 1 at 2.52 and 3 at 2.53 Å) and 6 Rh at 2.89 Å", "Si": "7 Rh (3 at 2.48, 1 at 2.52 and 3 at 2.53 Å) and 6 Si at 2.90 Å"}, "lowest_mixture_of_other_formulas": [{"formula": "Rh4Si5", "space_group": "P2_1/m", "share_of_atoms": 0.643, "formation_energy_eV_per_atom": -0.764, "structure_is_from": "the Materials Project"}, {"formula": "Rh3Si2", "space_group": "P-3m1", "share_of_atoms": 0.357, "formation_energy_eV_per_atom": -0.858, "structure_is_from": "the Materials Project"}], "energy_above_that_mixture_meV_per_atom": -10}, "measured": ["The measured topological class is that of a semimetal whose bands touch, below 20 K, by angle-resolved photoemission, on a single crystal (Sanchez et al., Nature, 2019).", "The measured plasma energy is 1.39 ± 0.08 eV, from 10 to 295 K, by optical reflectivity, on a single crystal (Maulana et al., arXiv:1911.11538, 2019).", "Measured: density 8.513 g/cm³ (cubic).", "Measured: density 8.5 g/cm³ (B20, X-ray density).", "Measured: formation enthalpy -122.17 kJ/mol.", "Measured on SiRh (P21/c): volume 13.04 Å³/atom (diffraction)."], "structure": {"cell": {"a": 4.682}, "sites": [["Rh", "4a", 0.0974, 0.0974, 0.0974], ["Si", "4a", 0.408, 0.408, 0.408]], "relaxed_in": "r²SCAN", "before_relaxation": {"source": "a calculated one from the Materials Project", "space_group": "P2_13", "cell": {"a": 4.686}, "sites": [["Rh", "4a", 0.0967, 0.0967, 0.0967], ["Si", "4a", 0.4081, 0.4081, 0.4081]]}}, "notes_on_the_results": {"notes": ["The crystal lies 39 meV per atom above another structure of this formula, one from the Materials Project in space group Pnma. That structure has a formation energy of −0.846 eV per atom and 13.7 Å³ per atom, and is listed with 8 atoms in its primitive cell. On its own mesh of k-points, that structure's gap is zero in r²SCAN. The Materials Project or the COD lists a sample in that space group.", "The relaxed crystal is itself among the listed phases, one from the Materials Project, and the Materials Project or the COD lists a sample in its space group.", "No lower state came from starting with parallel spins.", "It has no gap, as the valence and conduction bands overlap, by at least 0.54 eV."]}, "run_times": {"relaxation_and_ground_state": ["The learned potential PET-MAD, first guess at the structure, which DFT may not use (8 atoms): 28 s on 4 vCPUs (Intel Xeon).", "r²SCAN single point, 5 runs (8 atoms): from 6 s (5×5×5 k-mesh, spin-polarised) to 10 s (432 k-points, spin-polarised, light settings) on 4 vCPUs (AMD EPYC), summing to 39 s.", "r²SCAN relaxation (8 atoms, 432 k-points, 5 steps): 11 s on 4 vCPUs (AMD EPYC).", "r²SCAN single point with band energies, 2 runs (8 atoms, 432 k-points): 7 s (bands at 9 k-points) and 14 s (bands at 121 k-points) on 4 vCPUs (AMD EPYC).", "r²SCAN single point with band energies (8 atoms, 432 k-points, bands at 426 k-points): 10 s on 16 vCPUs (AMD EPYC).", "Together these used 9.3 vCPU-minutes."]}}